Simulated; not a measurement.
{"material": "amorphous Si₅₇Ge₂₉Ca₁₄ oxide", "nominal_atomic_percent": {"Ca": 4.9, "Ge": 10.14, "O": 65.03, "Si": 19.93}, "how_its_cells_were_made": "The learned potential PET-MAD-S 1.6 cooled 6 melts of about 100 atoms (starting temperature 3900 to 4400 K) at 86 to 97 K/ps, with its pressure corrected to DFT's, to 45% of their starting temperature, and then to 300 K in a few ps. VASP, in r²SCAN+rVV10 without spin, then relaxed each glass's atoms and volume at 0 K. Springs kept the hot anions from pairing. So fast a quench leaves more disorder than a real glass has, and the composition may really crystallise or unmix.", "cell": "Number 3 of 6. One cell's values scatter about the glass's.", "atoms_in_the_cell": {"Ca": 5, "Ge": 10, "O": 65, "Si": 20}, "structure": {"method": "A learned potential's quench, last relaxed in r²SCAN+rVV10 by our DFT code.", "cubic_cell_side_angstrom": 11.264, "positions_angstrom": {"Ca": [[6.34, 2.35, 7.62], [2.39, 10.66, 7.94], [6.34, 8.76, 7.96], [10.0, 8.04, 7.58], [9.67, 4.1, 5.82]], "Ge": [[7.54, 7.04, 3.64], [7.85, 0.05, 10.09], [3.01, 9.93, 2.28], [7.67, 9.62, 5.12], [6.48, 4.94, 5.58], [3.2, 3.62, 9.47], [0.26, 1.54, 6.97], [3.02, 7.66, 6.96], [3.54, 4.52, 6.95], [5.96, 2.36, 4.02]], "O": [[0.59, 1.05, 8.67], [1.72, 3.6, 10.47], [5.95, 9.84, 5.47], [0.0, 0.73, 11.21], [7.74, 4.91, 6.85], [2.4, 8.46, 3.08], [3.58, 6.2, 6.25], [10.86, 10.08, 9.41], [9.25, 1.01, 9.54], [1.23, 10.39, 4.36], [10.34, 7.66, 10.1], [10.67, 0.41, 2.49], [10.64, 5.05, 10.41], [3.57, 11.0, 3.5], [1.84, 8.34, 5.82], [6.29, 6.61, 8.34], [4.06, 8.91, 7.5], [4.24, 9.48, 1.13], [9.77, 2.0, 4.46], [2.62, 3.81, 5.65], [7.94, 9.79, 9.36], [1.72, 10.74, 1.43], [5.52, 11.23, 7.61], [3.84, 7.78, 10.34], [5.99, 5.4, 0.03], [6.9, 4.11, 9.23], [2.25, 1.74, 4.09], [11.23, 3.19, 6.9], [11.23, 8.01, 4.03], [7.05, 3.72, 4.42], [5.71, 1.3, 5.42], [6.44, 6.53, 4.92], [8.87, 2.29, 1.97], [8.27, 8.77, 6.48], [10.2, 0.4, 6.55], [3.58, 11.03, 5.88], [6.23, 7.99, 0.17], [3.2, 5.18, 8.61], [8.44, 6.4, 0.16], [1.45, 8.74, 10.63], [4.6, 3.35, 10.5], [0.09, 5.29, 3.93], [4.49, 3.2, 3.77], [7.72, 0.36, 0.57], [7.71, 8.76, 3.6], [6.37, 1.01, 9.63], [2.29, 4.15, 3.07], [8.83, 6.04, 8.84], [9.1, 6.3, 3.81], [6.94, 2.95, 0.38], [1.58, 0.71, 6.25], [8.27, 11.21, 4.79], [10.4, 6.44, 6.08], [6.81, 6.44, 2.21], [1.87, 7.65, 8.36], [8.21, 2.13, 6.5], [5.26, 4.14, 6.51], [6.46, 1.52, 2.61], [0.66, 5.09, 1.31], [11.26, 2.99, 2.64], [3.58, 0.51, 9.4], [10.68, 9.6, 0.78], [3.59, 2.85, 7.94], [1.77, 6.19, 10.6], [5.32, 9.88, 9.96]], "Si": [[10.14, 1.89, 2.88], [5.16, 11.12, 6.0], [7.48, 1.76, 1.35], [10.77, 0.47, 9.7], [0.9, 4.92, 10.99], [2.41, 0.25, 4.76], [9.04, 1.08, 5.65], [6.09, 3.92, 10.68], [6.88, 6.59, 0.62], [5.06, 0.07, 9.25], [10.57, 6.61, 4.5], [2.3, 7.53, 9.93], [9.56, 6.23, 10.28], [4.86, 8.79, 11.08], [11.13, 8.99, 10.61], [2.92, 3.2, 4.2], [7.35, 5.48, 8.36], [0.16, 11.01, 1.23], [0.75, 4.4, 2.74], [1.38, 8.77, 4.33]]}}, "density": {"method": "The volume that VASP's r²SCAN+rVV10 gave after the learned potential's quench.", "known_error": "It was 4% from the measured density (root mean square) in 45 oxide glasses and dense films.", "g_per_cm3": 2.94}, "thermal_conductivity": {"method": "Calculated by the harmonic theory of Allen and Feldman, in r²SCAN+rVV10 without spin, by our plane-wave PAW DFT code. That relaxed the cell's atoms again at its volume, to 0.003 eV/Å, and found its force constants by perturbation theory, at 500 eV and Γ. They were interpolated to 4×4×4 wavevectors, with the long-ranged forces of the Born charges. A mode's diffusivity sums its couplings to the others by the heat flux, and we gave that sum's delta function a Gaussian's standard deviation of 1.3 meV, which is four spacings of the lower half of the modes. The modes have Bose–Einstein statistics, and the structure is frozen at every temperature. Anharmonicity, the long free paths of sound waves, any electrons' heat and a film's interfaces are left out.", "known_error": "It usually reads low, and it failed its check on films. For about 55 bulk oxide glasses at room temperature, it gave a median 0.8 of the measured value, and 0.65 to 1.1 for eight in ten. About a quarter of those were measured as diffusivities, which we multiplied by our own heat capacities. For 19 oxide and nitride films the median was 0.8 too, but that range was 0.5 to 1.6, and it predicted the changes between one laboratory's films no better than assuming none. In–Zn and In–Ga–Zn oxides read 0.45 to 0.75, and no oxide of Hf or Zr could be checked. Other temperatures are nearly unchecked, and the cold values can be much lower still, as Si₃N₄'s was at 100 K.", "cautions": ["Some of these results are doubtful; see the notes after them."], "at_300_k_w_per_m_k": 0.811, "along_x_y_and_z_at_300_k_w_per_m_k": [0.83, 0.766, 0.835], "by_temperature_w_per_m_k": {"100 K": 0.462, "150 K": 0.608, "200 K": 0.701, "250 K": 0.764, "300 K": 0.811, "400 K": 0.873, "500 K": 0.911, "600 K": 0.936}, "notes_on_the_results": {"cautions": ["In this cell, some interpolated modes away from Γ are imaginary, and are left out."]}}, "dielectric_response": {"method": "Perturbation theory in r²SCAN+rVV10 by our DFT code, on a shifted 2×2×2 mesh, with the ions' part from the harmonic modes at Γ. One soft mode can dominate that part in a cell.", "known_error": "These weren't themselves checked against measurements. In 356 oxide cells both constants were a median 2% above those of a method in VASP, whose static constant erred by about 25% against measured oxides. That one was 1.6 to 1.8 times too high for five of nine films with much La or Zr, and only 0.4 to 0.6 of the four highest measured constants, those of Nb₂O₅, SrTa₂O₆, LaLuO₃ and a bismuth borate.", "electronic_dielectric_constant": 2.49, "static_dielectric_constant": 5.85, "mean_born_charges_e": {"Ca": 2.33, "Ge": 3.19, "O": -1.69, "Si": 3.31}}, "run_times": ["r²SCAN+rVV10 relaxation, perturbation theory with a field and Allen–Feldman sums in our DFT code (100 atoms): 487 s on 16 vCPUs (AMD EPYC)."]}